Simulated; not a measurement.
{"formula": "NiPd6Ga2", "space_group": "Fmmm", "property": "plasma frequency and Fermi velocity", "method": {"name": "r²SCAN", "program": "The DFT code and BoltzTraP2 26.3.1", "known_error": "In our tests on 28 metals, its plasma frequencies missed the measured ones by 13% in the median and were mostly too high, most of all in the magnets Fe and FeSn, at 1.7 and 2.6 times the measured."}, "notes": ["BoltzTraP2 interpolated the bands from 1020 irreducible k-points. The sums over the Fermi surface are at 300 K, without spin–orbit coupling. The plasma frequency is Drude's, unscreened. All electrons are taken to have one mean free path λ, which isn't calculated. Correlations that make electrons heavier are left out.", "These are the figures of the magnetic order that is given, and can change much with that order.", "The remaining notes are on the crystal's structure and ground state.", "r²SCAN can give a metal moments that are too large, or that the real one lacks, and can choose the wrong order."], "values": {"plasma_frequency_eV": 4.07, "rms_fermi_velocity_1e5_m_per_s": 4.9, "resistivity_times_mean_free_path_1e-16_ohm_m2": 15.8, "lowest_plasma_frequency_eV": 3.78, "highest_plasma_frequency_eV": 4.56, "resistivity_times_mean_free_path_along_best_axis_1e-16_ohm_m2": 12.8, "resistivity_times_mean_free_path_along_worst_axis_1e-16_ohm_m2": 18.6}, "structure": {"cell": {"a": 4.061, "b": 10.248, "c": 12.29}, "sites": [["Ni", "4a", 0, 0, 0], ["Pd", "8h", 0, 0.3415, 0], ["Pd", "16m", 0, 0.1512, 0.1691], ["Ga", "8i", 0, 0, 0.3432]], "relaxed_in": "r²SCAN", "starting_structure": "a calculated one from the Alexandria database"}, "ground_state": {"method": "r²SCAN", "program": "dft", "energy_above_hull_meV_per_atom": 26, "magnetic_order": "antiferromagnetic"}, "notes_on_the_results": {"notes": ["The plasma frequency is 4.56 eV along c, 3.81 along a and 3.78 along b, with a root mean square of 4.07. On their own k-mesh, these sums have 0.37 states per eV and atom at the Fermi level.", "The resistivity times λ is 12.8 × 10⁻¹⁶ Ω m² along c, 17.1 along a and 18.6 along b, with a harmonic mean of 15.8."]}, "run_times": {"this_property": ["r²SCAN single point with band energies, 14 runs (18 atoms, 384 k-points, spin-polarised): from 36 s (bands at 66 k-points) to 85 s (bands at 160 k-points) on 16 vCPUs (AMD EPYC), summing to 16 min.", "BoltzTraP2, band interpolation and Boltzmann transport, 4 runs (18 atoms, 20 bands): from 6 s (66 irreducible k-points) to 13 s (1,020 irreducible k-points) on 4 vCPUs (AMD EPYC), summing to 35 s.", "Together these used 4.3 vCPU-hours."]}}